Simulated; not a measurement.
{"formula": "BaSrAs2", "space_group": "Cm", "property": "electric field gradients and quadrupole couplings", "method": {"name": "r²SCAN+rVV10", "program": "dft", "known_error": "In our tests on 74 crystals, 83 quadrupole couplings of various elements lay typically 10% from the measured ones, and within 25% four times in five, though small ones can be far off."}, "notes": ["The gradients are for atoms at rest. Vzz is the tensor's principal value of largest size. A coupling is the size of eQVzz/h, for the isotope's tabulated quadrupole moment Q (Stone, IAEA, INDC(NDS)-0833, 2021). A site's number counts its element's sites in the structure's order."], "caution": "Some of these results are doubtful; see the notes after them.", "structure": {"cell": {"a": 11.451, "b": 4.476, "c": 4.885, "beta": 99.33}, "sites": [["Ba", "2a", 0, 0, 0], ["Sr", "2a", 0.2546, 0, 0.4731], ["As", "2a", 0.5414, 0, 0.5409], ["As", "2a", 0.7211, 0, 0.9087]], "relaxed_in": "r²SCAN+rVV10", "starting_structure": "a calculated one from the Alexandria database"}, "values": {"sites": {"Ba": {"Vzz_1e21_V_per_m2": 7.9, "asymmetry": 0.06, "isotope": "137Ba", "quadrupole_coupling_size_MHz": 45.1, "highest_NQR_line_MHz": 22.5}, "Sr": {"Vzz_1e21_V_per_m2": 2.78, "asymmetry": 0.8, "isotope": "87Sr", "quadrupole_coupling_size_MHz": 20.5, "highest_NQR_line_MHz": 3.23}, "As1": {"Vzz_1e21_V_per_m2": 30.5, "asymmetry": 0.03, "Vzz_axis": "towards a neighbouring As", "isotope": "75As", "quadrupole_coupling_size_MHz": 229, "highest_NQR_line_MHz": 115}, "As2": {"Vzz_1e21_V_per_m2": 29.1, "asymmetry": 0.0, "Vzz_axis": "towards a neighbouring As", "isotope": "75As", "quadrupole_coupling_size_MHz": 219, "highest_NQR_line_MHz": 110}}}, "ground_state": {"method": "r²SCAN+rVV10", "program": "dft", "energy_above_hull_meV_per_atom": 88, "magnetic_order": "none"}, "notes_on_the_results": {"notes": ["By Löwdin's projections, As1's p orbital along the axis of Vzz holds 0.95 electrons, and the two across it 1.42 each on average; As2's p orbital along the axis of Vzz holds 0.94 electrons, and the two across it 1.42 each on average. These counts move charge from anions to cations, so they compare only between sites with like neighbours, and to about 0.03 electron. In our tests such counts followed large changes of a gradient, but not always those of about 10%.", "At Ba and Sr, a coarser mesh of k-points may change the gradient by up to a quarter, or by 0.04 × 10²¹ V/m² where it is small.", "The remaining notes are on the crystal's structure and ground state.", "Another structure of this formula, one from OQMD in space group P-62m, lies 85 meV per atom below the crystal.", "The ground state's bands, in r²SCAN+rVV10, touch or overlap only slightly, and that functional can close a real gap."]}, "run_times": {"this_property": ["r²SCAN+rVV10 single point with electric field gradients, 2 runs (4 atoms): 17 s (3,360 k-points) and 90 s (9,000 k-points) on 16 vCPUs.", "r²SCAN+rVV10 single point (4 atoms, 1,875 k-points): 26 s on 16 vCPUs (Intel Xeon).", "Together these used 35 vCPU-minutes."]}}